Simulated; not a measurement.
{"formula": "NaLi2CoF6", "space_group": "P1", "property": "electric field gradients and quadrupole couplings", "method": {"name": "r²SCAN+U (U = 2.3 eV on Co)", "program": "dft", "known_error": "In our tests on 74 crystals, none a known magnet or with a U, 83 quadrupole couplings lay typically 10% from the measured ones, but small ones can be far off, and in four salts with nearly degenerate d orbitals Fe's Mössbauer splittings were mostly 1.6 to 3 times too large."}, "notes": ["The gradients are for atoms at rest. Vzz is the tensor's principal value of largest size. A coupling is the size of eQVzz/h, for the isotope's tabulated quadrupole moment Q (Stone, IAEA, INDC(NDS)-0833, 2021). A site's number counts its element's sites in the structure's order.", "The gradients are those of the magnetic state, whose order, uneven filling of the orbitals or slight distortion can give a site a gradient or an asymmetry that the structure's symmetry forbids. Where it makes a site's atoms differ, the largest is given. An NQR line leaves out the hyperfine field of that order, which would split it.", "The remaining notes are on the crystal's structure and ground state.", "In our tests on five chlorides and bromides, the gap in r²SCAN with a U was up to 1.5 eV too narrow. We have tested no fluoride, whose gap may be several eV too narrow.", "r²SCAN+U can choose the wrong magnetic order, or give one to a crystal that really has none.", "With a U, an order of the d orbitals can distort a crystal far more than it really does."], "caution": "The crystal's structure or ground state is in some doubt; see the notes after the results.", "values": {"sites": {"Na": {"Vzz_1e21_V_per_m2": 0.45, "asymmetry": 0.39, "Vzz_axis": "at 71° to its shortest bond (to F)", "isotope": "23Na", "quadrupole_coupling_size_MHz": 1.14, "highest_NQR_line_MHz": 0.586}, "Li1": {"Vzz_1e21_V_per_m2": 0.076, "asymmetry": 0.62, "isotope": "7Li", "quadrupole_coupling_size_MHz": 0.074, "highest_NQR_line_MHz": 0.039}, "Li2": {"Vzz_1e21_V_per_m2": -0.046, "asymmetry": 0.54, "isotope": "7Li", "quadrupole_coupling_size_MHz": 0.045, "highest_NQR_line_MHz": 0.023}, "Co": {"Vzz_1e21_V_per_m2": 21.2, "asymmetry": 0.05, "isotope": "59Co", "quadrupole_coupling_size_MHz": 215, "highest_NQR_line_MHz": 46.2}, "F1": {"Vzz_1e21_V_per_m2": 7.42, "asymmetry": 0.3}, "F2": {"Vzz_1e21_V_per_m2": 7.48, "asymmetry": 0.21}, "F3": {"Vzz_1e21_V_per_m2": 7.5, "asymmetry": 0.47}, "F4": {"Vzz_1e21_V_per_m2": 6.38, "asymmetry": 0.39}, "F5": {"Vzz_1e21_V_per_m2": 7.91, "asymmetry": 0.25}, "F6": {"Vzz_1e21_V_per_m2": 6.82, "asymmetry": 0.59}}}, "structure": {"cell": {"a": 5.079, "b": 5.154, "c": 5.51, "alpha": 62.84, "beta": 63.99, "gamma": 60.79}, "sites": [["Na", "1a", 0, 0, 0], ["Li", "1a", 0.2177, 0.186, 0.3775], ["Li", "1a", 0.7181, 0.7233, 0.8537], ["Co", "1a", 0.5075, 0.5097, 0.4662], ["F", "1a", 0.1205, 0.7692, 0.6705], ["F", "1a", 0.3178, 0.5557, 0.2151], ["F", "1a", 0.4302, 0.1179, 0.671], ["F", "1a", 0.5633, 0.9, 0.1956], ["F", "1a", 0.7455, 0.4436, 0.681], ["F", "1a", 0.8997, 0.3223, 0.2093]], "relaxed_in": "r²SCAN+U (U = 2.3 eV on Co)", "starting_structure": "a calculated one from the Alexandria database"}, "ground_state": {"method": "r²SCAN+U", "program": "dft", "energy_above_hull_meV_per_atom": 20, "magnetic_order": "antiferromagnetic", "kind_of_order_is_decided_in_this_method": false}, "notes_on_the_results": {"notes": ["The remaining notes are on the crystal's structure and ground state.", "The crystal's relaxation began in space group R3 with 10 atoms in the primitive cell, and didn't keep that symmetry.", "The magnetic order is undecided, since the lowest states are too close to rank with confidence.", "The electrons with a U may settle in several states, and this is the lowest that a search found in this cell."]}, "run_times": {"this_property": ["r²SCAN+U single point with electric field gradients (20 atoms, 192 k-points, spin-polarised): 1.8 min on 16 vCPUs (Intel Xeon)."]}}